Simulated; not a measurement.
{"formula": "La6Bi2Sb3Se", "space_group": "C2/m", "property": "surface energy and work function", "of": {"face": "(0 0 1)", "termination": "half a plane of Se, with La at 0.70 Å beneath it as cut"}, "method": {"name": "r²SCAN+rVV10 on a slab", "program": "dft", "known_error": "In our r²SCAN tests, work functions were 0.2 eV too low on average and up to 0.7 (37 faces of 16 crystals), and five elements' mean surface energies within 21% of measurement; compounds' are untested."}, "notes": ["The surface stress is rough: in our test on one face of a metal, it went from 0.8 to 1.9 N/m with the mesh and the thickness.", "The cut leaves half of one plane on each side, and a face that ends in a whole plane can have very different values.", "The slab is bare and stoichiometric. A learned potential (PET-OMat) chose its cut and starting positions, from which r²SCAN+rVV10 relaxed it. A reconstruction may have been missed, and no other thickness was tried.", "The values leave out spin–orbit coupling."], "values": {"surface_energy_J_per_m2": 1.21, "work_function_eV": 2.89, "tensile_surface_stress_averaged_over_directions_N_per_m": -0.4, "outer_atoms_move_out_from_slab_middle_A": {"Se": -0.37}}, "structure": {"cell": {"a": 19.998, "b": 4.59, "c": 9.192, "beta": 103.29}, "sites": [["La", "4i", 0.164, 0, 0.5786], ["La", "4i", 0.1656, 0, 0.086], ["La", "4i", 0.4981, 0, 0.7454], ["Bi", "4i", 0.3348, 0, 0.1688], ["Sb", "2a", 0, 0, 0], ["Sb", "4i", 0.3327, 0, 0.6651], ["Se", "2c", 0, 0, 0.5]], "relaxed_in": "r²SCAN+rVV10", "starting_structure": "a calculated one from the Alexandria database", "slab": {"atoms": 48, "thickness_A": 17.9, "surface_cell": {"a": 9.18, "b": 10.26, "gamma": 77.1}}}, "ground_state": {"method": "r²SCAN+rVV10", "program": "dft", "energy_above_hull_meV_per_atom": 8, "magnetic_order": "none"}, "notes_on_the_results": {"notes": ["The cut breaks 8.7 La–Sb (3.22 Å) and 6.5 La–Se (3.19 to 3.22 Å) bonds per nm², for the two new faces together.", "Another cut of this face gives 1.32 J/m², as the mean of its two sides."]}, "run_times": {"this_property": ["The learned potential PET-OMat, first guess at the structure, which DFT may not use (12 atoms): 9 s on 4 vCPUs (AMD EPYC).", "The learned potential PET-OMat, screening and relaxations of candidate slabs, 3 runs (at most 112 atoms): from 28 s (1 face) to 3.8 min (17 faces) on 16 vCPUs, summing to 5.0 min.", "r²SCAN+rVV10 relaxation in a fixed cell, 4 runs (cell with vacuum): from 39 s to 1.8 min (both of those: 24 atoms, 32 k-points, 4 steps) on 16 vCPUs, summing to 5.5 min.", "r²SCAN+rVV10 single point, 8 runs: from 49 s (12 atoms, 600 k-points) to 2.6 min (48 atoms, 30 k-points, cell with vacuum) on 16 vCPUs, summing to 12 min.", "Together these used 6.1 vCPU-hours.", "These runs were for 4 cuts of its faces together."]}}